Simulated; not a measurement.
{"formula": "Ti3Co2Zn3", "space_group": "P-62m", "property": "optical response and colour of a metal", "method": {"name": "r²SCAN", "program": "dft", "known_error": "In our tests on 21 metals, its reflectance near 633 nm missed the measured one by 4 percentage points in the median, but by 19 to 28 in copper, TiN and AuAl₂, and in an earlier test by 38 in VN."}, "notes": ["The spectrum is that of independent particles, without local fields or spin–orbit coupling. The free electrons' damping isn't calculated, but taken as 0.1 eV. The transitions between bands are smeared by 0.1 eV, and their lifetimes, which would smooth peaks and dips, are left out.", "A reflectance is a flat surface's at normal incidence, and the colour is that of its mirror reflection in daylight. They and ε are means over polarisations. The film is free-standing and has that mean ε, and the sunlight is AM1.5G. The sphere is far smaller than the wavelength, and a value for a range is a mean over photon energy. The dip is the lowest clear local minimum from 390 to 750 nm, and its place is only rough.", "These are the figures of the magnetic order that is given, and can change much with that order. The plasma energy and colour can be far off if the moments are false.", "The lowest plasmon is taken as the first energy at which ε₁ rises through zero with an ε₂ under 2, or under 5 if that zero is sharp. The strongest peak of energy loss can lie far higher. Over 8 eV ε₁ often grazes zero, so the plasmon can be many eV wide, and another zero could have counted. Its energy hasn't been tested against measurement.", "The remaining notes are on the crystal's structure and ground state.", "r²SCAN puts the magnetic metals Cr, Fe and Co too low in energy beside many of their compounds, so one that has been made can seem unstable, most of all where that element is among its competing phases.", "r²SCAN can give a metal moments that are too large, or that the real one lacks, and can choose the wrong order."], "structure": {"cell": {"a": 6.656, "c": 2.927}, "sites": [["Ti", "3f", 0.4252, 0, 0], ["Co", "2d", "1/3", "2/3", 0.5], ["Zn", "3g", 0.7732, 0, 0.5]], "relaxed_in": "r²SCAN", "starting_structure": "a calculated one from the Alexandria database"}, "values": {"unscreened_plasma_energy_of_free_electrons_eV": 3.24, "least_unscreened_plasma_energy_over_polarisations_eV": 2.86, "polarisation_of_plasmon_and_onset": "along c", "lowest_plasmon_eV": 15.01, "interband_onset_eV": null, "reflectance_percent": {"450 nm": 51, "550 nm": 58, "633 nm": 56, "650 nm": 56}, "permittivity_at_633_nm": {"ε1": 3.4, "ε2": 27}, "dip_in_reflectance": {"wavelength_nm": 460, "reflectance_percent": 51}, "interband_ε2": {"0.5 eV": 106, "0.75 eV": 47, "1 eV": 43, "1.25 eV": 26, "1.5 eV": 26, "2 eV": 27, "3 eV": 19, "5 eV": 7.4}, "colour_CIELAB": {"L*": 81, "a*": -3, "b*": 5, "C*": 6}, "sunlight_absorbed_by_an_opaque_piece_percent": 41, "daylight_through_a_10_nm_film_percent": 17, "width_of_hyperbolic_range_eV": 0.0, "absorption_of_a_small_sphere_in_water_um2_per_um3": {"400 to 700 nm": 12, "700 to 1350 nm": 4.7}, "mean_interband_ε2_from_800_to_2500_nm": 44}, "ground_state": {"method": "r²SCAN", "program": "dft", "energy_above_hull_meV_per_atom": 65, "magnetic_order": "antiferromagnetic"}, "notes_on_the_results": {"notes": ["The free electrons' plasma energy is 3.24 eV (2.9 across c and 3.9 along c). The plasmon is given for light polarised along c, where the crystal conducts best. That polarisation's ε₁ first rises through zero at 1.32 eV, but with an ε₂ of 24 that is too damped to count as a plasmon. The lowest zero that is sharp, or has little loss, is the plasmon at 15.01 eV.", "For light polarised along c, the ε₂ of the transitions between bands is already over 1 at 0.3 eV, the lowest energy that is looked at, so no onset is given. A clear window, in which it stays under 1 just above the plasmon, is looked for only where the plasmon lies under 5 eV.", "The absorption of a small sphere of it in water has no strong, clear peak between 0.5 and 5 eV, but rises to 69 μm² per μm³ by 5 eV. The sphere's plasmon needs ε₁ near −3.5 and a small ε₂.", "From 2.62 eV to 3.15 eV, ε₁ is negative for one polarisation and positive for another, and that is the widest of several such stretches. But to count as hyperbolic it has to be larger in size than ε₂ in both, and no such range is 0.05 eV wide. Within that stretch it comes nearest at 2.67 eV, where ε is −2.8 + 17i across c and 3.1 + 15i along c."]}, "run_times": {"this_property": ["r²SCAN single point with independent-particle optics (8 atoms, 1,088 k-points, 115 bands, k·p interpolation between the k-points, spin-polarised): 56 s on 16 vCPUs (AMD EPYC)."]}}